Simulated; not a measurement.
{"subject": "Diffusion of F along the coincidence interface of Cu(001) with TiN(001)", "series": ["Solutes and the host's own atoms diffusing along the coincidence interface of Cu(001) with TiN(001), in which the moving element changes", "Diffusion of F along interfaces of Cu (fcc), in which the liner or cap changes"], "method": "Plane-wave PAW r²SCAN, at a cutoff of 570 eV, with no spin–orbit coupling, zero-point energy, tunnelling or entropy. The periodic cell has 177 sites and one defect, 9.1 Å from its images. Its size is fixed, as are the atoms at its second interface, 15.0 Å away through the Cu and 8.7 Å on the other side. The perfect crystal's cell has 108 sites, and meshes that are about as dense. A learned potential proposed the defect's forms and the hops between them, some of several atoms at once, from 4.5 Å into the Cu, where heights are negative, to 1.0 Å beyond the interface. The guest wasn't tried on the sites of the TiN or inside that, where it may lie lower. An optimiser of ours then relaxed on r²SCAN's forces the forms that might be lowest, and the forms and saddles of the lowest routes, aiming at 0.03 eV/Å, on 5 k-points and with a Gaussian smearing of 0.25 eV. Those runs had no spin. It passed by those of the host's hops that the potential, corrected by the case's DFT results, put about 0.3 eV or more under their route's top. Hops in which atoms pass from site to site in a ring round the cell were left out. Each relaxed hop was traced from end to end, in steps that move no atom by more than about 1 Å, so a short one may have no points but its ends and its top. No frequencies were calculated. Each energy is a single point on 30 k-points, with a search for lower electronic states, extrapolated from a smearing of 0.15 eV. There the program solves a few k-points and interpolates to the rest, and the search's trials take a coarser mesh. The other methods are such single points on r²SCAN's deciding structures, on 30 k-points, scaled to their own volume of Cu: PBEsol (510 eV, lengths × 0.9964) and RPBE (510 eV, lengths × 1.0269). Lengths, charges and moments are r²SCAN's. A route is a chain of hops that carries F on without end, at least partly along the named direction, and its migration barrier is its highest point over that defect's lowest form. A guest and its vacancy or extra atom travel together, within about half the cell's width, so routes on which they part are left out. Each activation energy counts from the lowest state in its own cell, so where the interface binds the mover it can have a higher one than the crystal and still carry more. An activation energy adds the cost of forming that defect from the lowest state of F in the same cell, with the host's atoms taken from or given to the perfect crystal.", "known_errors": "In random cases without a gap, a second search, twice as hard and on another potential, changed the easiest direction's value by 0.03 eV on average (2% of the mean value), and by over 0.1 eV in 4 of 32, and the other direction's by 0.02 eV on average (1% of the mean value), and by over 0.1 eV in 3 of 32. In tests, mostly of metals' grain boundaries, a new search in a cell of about twice the area changed the easiest direction's value by 0.15 eV on average (8% of the mean value), and by over 0.1 eV in 7 of 12, and the other direction's by 0.13 eV on average (6% of the mean value), and by over 0.1 eV in 3 of 11. One ordered boundary or interface at 0 K isn't a real one, which is more disordered and has many routes.", "lab_check": "This sort missed its lab check, of activation energies along wires' interfaces. Differences between liners or caps were off by 0.39 eV, or 128% of their measured size. Real liners and caps are often amorphous, and ours are crystals.", "clean_interface": {"method": "r²SCAN", "surface_cells_of_wire_and_partner": [13, 9], "angle_between_their_shortest_lattice_vectors_deg": 33.7, "wire_strain_percent": 0, "partner_principal_strains_percent": [1.5, 1.5], "wire_thickness_A": 15.0, "partner_thickness_A": 8.6, "wire_atoms_in_a_full_layer": 13, "wire_atoms_added_at_the_interface": 1, "wires_outer_layers": [{"atoms": 14, "spacing_from_the_partners_first_layer_A": 2.32}], "pairs_across_the_interface": {"Cu-N": {"shortest_A": 1.99, "within_2.44_A": {"pairs_per_nm2": 7.2, "mean_A": 2.01}}, "Cu-Ti": {"shortest_A": 2.67, "within_3.5_A": {"pairs_per_nm2": 45.7, "mean_A": 2.96}}}, "work_of_separation_J_m2": 1.44, "parted_face": "The faces keep the interface's own arrangement or number of atoms, so they aren't both perfect.", "work_of_adhesion_against_a_perfect_face_J_m2": 1.32, "work_of_parting_one_layer_within_the_wire_J_m2": 2.85, "found_by": "learned potentials' searches over translations and the number of the wire's atoms, with the lowest forms relaxed in r²SCAN. The orientation and termination were chosen, and the interface was kept sharp."}, "doubts": ["Some of these results are doubtful; see the notes after them."], "in_the_perfect_crystal": [{"defect": "F on a site", "searched": {"PET-MAD": {"starts": 5, "forms": 1}, "r²SCAN": {"forms": 1}}, "forms": [{"form": "A", "F": {"neighbours_A": {"Cu": [2.23, 2.36, 2.4, 2.41, 2.45, 2.55, 2.61, 2.7, 2.73, 2.75, 2.78, 2.89]}, "next_atom_beyond_those_A": 3.32, "Voronoi_volume_A3": 11.7, "from_the_nearest_Cu_site_A": 0.36, "Bader_charge_e": -0.75}, "over_the_lowest_form_eV": {"r²SCAN": 0.0}}], "lowest_form_over_the_lowest_state_of_F_here_eV": {"r²SCAN": 0.0, "PBEsol": 0.0, "RPBE": 0.0}}, {"defect": "F in place of Cu, with one Cu vacancy", "searched": {"PET-MAD": {"starts": 20, "forms": 7, "paths": 67}, "r²SCAN": {"forms": 2, "paths": 1, "further_tops_looked_at": 2}}, "forms": [{"form": "A", "F": {"neighbours_A": {"Cu": [2.17, 2.17, 2.18, 2.18]}, "next_atom_beyond_those_A": 2.86, "Voronoi_volume_A3": 13.8, "from_the_nearest_Cu_site_A": 1.26, "Bader_charge_e": -0.76}, "emptiest_Cu_site_before_it_was_emptied": {"neighbours_A": {"Cu": [2.53, 2.53, 2.53, 2.53, 2.53, 2.53, 2.53, 2.53, 2.53, 2.53, 2.53, 2.53]}, "next_atom_beyond_those_A": 3.58, "Voronoi_volume_A3": 11.4}, "nearest_atom_to_that_site_now_A": 1.27, "F_to_that_A": 1.27, "over_the_lowest_form_eV": {"r²SCAN": 0.0}}, {"form": "B", "F": {"neighbours_A": {"Cu": [2.22, 2.24, 2.35, 2.46, 2.48, 2.57, 2.65, 2.69, 2.7]}, "next_atom_beyond_those_A": 2.8, "Voronoi_volume_A3": 11.7, "from_the_nearest_Cu_site_A": 0.42, "Bader_charge_e": -0.76}, "emptiest_Cu_site_before_it_was_emptied": {"neighbours_A": {"Cu": [2.53, 2.53, 2.53, 2.53, 2.53, 2.53, 2.53, 2.53, 2.53, 2.53, 2.53, 2.53]}, "next_atom_beyond_those_A": 3.58, "Voronoi_volume_A3": 11.4}, "nearest_atom_to_that_site_now_A": 2.46, "F_to_that_A": 4.62, "over_the_lowest_form_eV": {"r²SCAN": 0.69}}], "lowest_form_over_the_lowest_state_of_F_here_eV": {"r²SCAN": 0.45, "PBEsol": 0.59, "RPBE": 0.4}, "main_hops": [{"hop": 1, "between_forms": ["A", "B"], "atoms_that_move_A": [["Cu", 2.44], ["F", 1.36]], "F_at_the_top": {"neighbours_A": {"Cu": [2.08, 2.16, 2.25, 2.45, 2.47, 2.63]}, "next_atom_beyond_those_A": 2.83, "Voronoi_volume_A3": 12.4, "Bader_charge_e": -0.76}, "top_over_its_two_ends_eV": {"r²SCAN": [1.04, 0.35]}, "top_over_the_lowest_form_eV": {"r²SCAN": 1.04}}], "lowest_route_in_any_direction": {"hops_in_a_repeat": 6, "repeat_A": 2.53, "highest_hop": 1, "migration_barrier_eV": {"r²SCAN": 1.04, "PBEsol": 1.06, "RPBE": 0.91}}}, {"defect": "F as an interstitial", "searched": {"PET-MAD": {"starts": 23, "forms": 2, "paths": 8}, "r²SCAN": {"forms": 2, "paths": 1}}, "forms": [{"form": "A", "F": {"neighbours_A": {"Cu": [2.05, 2.06, 2.06, 2.06, 2.06, 2.06]}, "next_atom_beyond_those_A": 3.12, "Voronoi_volume_A3": 8.6, "Bader_charge_e": -0.8}, "over_the_lowest_form_eV": {"r²SCAN": 0.0}}, {"form": "B", "F": {"neighbours_A": {"Cu": [1.92, 1.92, 1.93, 1.93]}, "next_atom_beyond_those_A": 2.99, "Voronoi_volume_A3": 9.8, "Bader_charge_e": -0.76}, "over_the_lowest_form_eV": {"r²SCAN": 0.01}}], "lowest_form_over_the_lowest_state_of_F_here_eV": {"r²SCAN": 0.9, "PBEsol": 1.0, "RPBE": 0.87}, "main_hops": [{"hop": 1, "between_forms": ["B", "A"], "atoms_that_move_A": [["F", 1.56]], "F_at_the_top": {"neighbours_A": {"Cu": [1.91, 1.92, 1.92]}, "next_atom_beyond_those_A": 2.33, "Voronoi_volume_A3": 9.3, "Bader_charge_e": -0.78}, "top_over_its_two_ends_eV": {"r²SCAN": [0.2, 0.21]}, "top_over_the_lowest_form_eV": {"r²SCAN": 0.21}}], "lowest_route_in_any_direction": {"hops_in_a_repeat": 2, "repeat_A": 2.53, "highest_hop": 1, "migration_barrier_eV": {"r²SCAN": 0.21, "PBEsol": 0.21, "RPBE": 0.16}}}], "at_the_interface": [{"defect": "F on a site", "searched": {"PET-MAD": {"starts": 30, "forms": 14}, "r²SCAN": {"forms": 3}}, "forms": [{"form": "A", "F": {"height_A": -0.77, "neighbours_A": {"Ti": [1.95], "Cu": [2.26, 2.44, 2.5, 2.61]}, "next_atom_beyond_those_A": 2.84, "Voronoi_volume_A3": 12.9, "from_the_nearest_Cu_site_A": 0.85, "Bader_charge_e": -0.79}, "over_the_lowest_form_eV": {"r²SCAN": 0.0}}, {"form": "B", "F": {"height_A": -0.79, "neighbours_A": {"Ti": [1.97]}, "next_atom_beyond_those_A": 2.39, "Voronoi_volume_A3": 12.3, "from_the_nearest_Cu_site_A": 0.77, "Bader_charge_e": -0.8}, "over_the_lowest_form_eV": {"r²SCAN": 0.06}}], "lowest_form_over_the_lowest_state_of_F_here_eV": {"r²SCAN": 0.18, "PBEsol": 0.18, "RPBE": 0.07}}, {"defect": "F in place of Cu, with one Cu vacancy", "searched": {"PET-MAD": {"starts": 292, "forms": 237, "paths": 441}, "r²SCAN": {"forms": 7, "paths": 5, "further_tops_looked_at": 7}}, "forms": [{"form": "A", "F": {"height_A": -0.82, "neighbours_A": {"Ti": [1.94]}, "next_atom_beyond_those_A": 2.47, "Voronoi_volume_A3": 13.1, "from_the_nearest_Cu_site_A": 1.34, "Bader_charge_e": -0.79}, "emptiest_Cu_site_before_it_was_emptied": {"height_A": -1.44, "neighbours_A": {"Cu": [2.35, 2.36, 2.41, 2.51, 2.51, 2.59, 2.61, 2.69, 2.81], "Ti": [2.67]}, "next_atom_beyond_those_A": 3.06, "Voronoi_volume_A3": 12.7}, "nearest_atom_to_that_site_now_A": 1.44, "F_to_that_A": 3.82, "host_atoms_well_off_their_sites": 2, "over_the_lowest_form_eV": {"r²SCAN": 0.0}}, {"form": "B", "F": {"height_A": -0.81, "neighbours_A": {"Ti": [1.97], "Cu": [2.35, 2.4, 2.5, 2.59, 2.66]}, "next_atom_beyond_those_A": 2.82, "Voronoi_volume_A3": 12.5, "from_the_nearest_Cu_site_A": 0.76, "Bader_charge_e": -0.8}, "emptiest_Cu_site_before_it_was_emptied": {"height_A": -1.56, "neighbours_A": {"Cu": [2.34, 2.36, 2.4, 2.42, 2.43, 2.45, 2.57, 2.57, 2.81], "Ti": [2.69]}, "next_atom_beyond_those_A": 3.22, "Voronoi_volume_A3": 11.8}, "nearest_atom_to_that_site_now_A": 1.94, "F_to_that_A": 3.16, "over_the_lowest_form_eV": {"r²SCAN": 0.51}}, {"form": "C", "F": {"height_A": -0.81, "neighbours_A": {"Ti": [1.97], "Cu": [2.27]}, "next_atom_beyond_those_A": 2.56, "Voronoi_volume_A3": 13.1, "from_the_nearest_Cu_site_A": 0.8, "Bader_charge_e": -0.8}, "emptiest_Cu_site_before_it_was_emptied": {"height_A": -1.56, "neighbours_A": {"Cu": [2.34, 2.36, 2.4, 2.42, 2.43, 2.45, 2.57, 2.57, 2.81], "Ti": [2.69]}, "next_atom_beyond_those_A": 3.22, "Voronoi_volume_A3": 11.8}, "nearest_atom_to_that_site_now_A": 2.04, "F_to_that_A": 3.03, "host_atoms_well_off_their_sites": 2, "over_the_lowest_form_eV": {"r²SCAN": 0.55}}], "lowest_form_over_the_lowest_state_of_F_here_eV": {"r²SCAN": 0.0, "PBEsol": 0.0, "RPBE": 0.0}, "main_hops": [{"hop": 1, "between_forms": ["one that isn't listed", "C"], "atoms_that_move_A": [["Cu", 1.7]], "Cu_at_the_top": {"height_A": -2.18, "neighbours_A": {"Cu": [2.35, 2.38, 2.4, 2.44, 2.52, 2.53, 2.65, 2.84, 2.95]}, "next_atom_beyond_those_A": 3.21, "Voronoi_volume_A3": 13.8, "Bader_charge_e": -0.07}, "top_over_the_lowest_form_eV": {"r²SCAN": 0.93}}, {"hop": 2, "between_forms": ["one that isn't listed", "one that isn't listed"], "atoms_that_move_A": [["F", 2.9], ["Cu", 1.0]], "F_at_the_top": {"height_A": -0.88, "neighbours_A": {"Cu": [2.07, 2.12, 2.28], "N": [2.49, 2.66], "Ti": [2.51, 2.53]}, "next_atom_beyond_those_A": 2.95, "Voronoi_volume_A3": 13.6, "Bader_charge_e": -0.82}, "top_over_the_lowest_form_eV": {"r²SCAN": 0.93}}, {"hop": 3, "between_forms": ["one that isn't listed", "one that isn't listed"], "atoms_that_move_A": [["Cu", 1.63]], "Cu_at_the_top": {"height_A": -2.3, "neighbours_A": {"Cu": [2.31, 2.38, 2.46, 2.46, 2.5, 2.7, 2.87, 2.87]}, "next_atom_beyond_those_A": 2.95, "Voronoi_volume_A3": 14.1, "Bader_charge_e": 0.04}, "top_over_the_lowest_form_eV": {"r²SCAN": 0.95}}, {"hop": 4, "between_forms": ["C", "B"], "atoms_that_move_A": [["F", 2.79], ["Cu", 1.02], ["Cu", 0.82]], "F_at_the_top": {"height_A": -0.83, "neighbours_A": {"Cu": [2.09, 2.1, 2.23], "Ti": [2.41, 2.52], "N": [2.49, 2.57]}, "next_atom_beyond_those_A": 3.24, "Voronoi_volume_A3": 13.4, "Bader_charge_e": -0.82}, "top_over_its_two_ends_eV": {"r²SCAN": [0.44, 0.48]}, "top_over_the_lowest_form_eV": {"r²SCAN": 0.99}}], "lowest_route_along_[110]": {"highest_hop": 4, "migration_barrier_eV": {"r²SCAN": 0.99, "PBEsol": 0.99, "RPBE": 0.86}}, "lowest_route_along_[-110]": {"highest_hop": 4, "migration_barrier_eV": {"r²SCAN": 0.99, "PBEsol": 0.99, "RPBE": 0.86}}}, {"defect": "F as an interstitial", "searched": {"PET-MAD": {"starts": 156, "forms": 32, "paths": 190}, "r²SCAN": {"forms": 7, "paths": 5, "further_tops_looked_at": 9}}, "forms": [{"form": "A", "F": {"height_A": -0.78, "neighbours_A": {"Ti": [1.99], "Cu": [2.15, 2.15]}, "next_atom_beyond_those_A": 2.68, "Voronoi_volume_A3": 11.9, "Bader_charge_e": -0.8}, "atoms_between_sites": ["Cu", "Cu", "F"], "host_atoms_well_off_their_sites": 2, "over_the_lowest_form_eV": {"r²SCAN": 0.0}}, {"form": "B", "F": {"height_A": -0.76, "neighbours_A": {"Ti": [2.02], "Cu": [2.24, 2.26, 2.29, 2.45, 2.48, 2.53]}, "next_atom_beyond_those_A": 2.77, "Voronoi_volume_A3": 11.1, "Bader_charge_e": -0.81}, "over_the_lowest_form_eV": {"r²SCAN": 0.05}}, {"form": "C", "F": {"height_A": -0.74, "neighbours_A": {"Ti": [2.0], "Cu": [2.16, 2.33, 2.34, 2.44, 2.46, 2.56]}, "next_atom_beyond_those_A": 2.7, "Voronoi_volume_A3": 10.9, "Bader_charge_e": -0.8}, "atoms_between_sites": ["Cu", "Cu", "Cu", "Cu", "Cu", "F"], "host_atoms_well_off_their_sites": 4, "over_the_lowest_form_eV": {"r²SCAN": 0.26}}, {"form": "D", "F": {"height_A": -0.73, "neighbours_A": {"Ti": [1.97], "Cu": [2.08, 2.28, 2.45]}, "next_atom_beyond_those_A": 2.61, "Voronoi_volume_A3": 11.9, "Bader_charge_e": -0.79}, "atoms_between_sites": ["Cu", "Cu", "Cu", "F"], "host_atoms_well_off_their_sites": 3, "over_the_lowest_form_eV": {"r²SCAN": 0.29}}, {"form": "E", "F": {"height_A": -0.76, "neighbours_A": {"Ti": [2.02], "Cu": [2.18, 2.2, 2.27]}, "next_atom_beyond_those_A": 2.51, "Voronoi_volume_A3": 11.3, "Bader_charge_e": -0.81}, "atoms_between_sites": ["Cu", "Cu", "Cu", "Cu", "Cu", "Cu", "Cu", "F"], "host_atoms_well_off_their_sites": 7, "over_the_lowest_form_eV": {"r²SCAN": 0.33}}, {"form": "F", "F": {"height_A": -0.67, "neighbours_A": {"Ti": [1.98], "Cu": [1.99]}, "next_atom_beyond_those_A": 2.23, "Voronoi_volume_A3": 10.9, "Bader_charge_e": -0.79}, "atoms_between_sites": ["Cu", "F"], "host_atoms_well_off_their_sites": 1, "over_the_lowest_form_eV": {"r²SCAN": 0.39}}], "lowest_form_over_the_lowest_state_of_F_here_eV": {"r²SCAN": 0.5, "PBEsol": 0.5, "RPBE": 0.32}, "main_hops": [{"hop": 1, "between_forms": ["D", "F"], "atoms_that_move_A": [["Cu", 1.28], ["Cu", 1.06]], "Cu_at_the_top": {"height_A": -1.15, "neighbours_A": {"Cu": [2.36, 2.37, 2.37, 2.42, 2.5, 2.52, 2.94], "N": [2.56], "Ti": [2.62]}, "next_atom_beyond_those_A": 3.3, "Voronoi_volume_A3": 12.6, "Bader_charge_e": -0.13}, "top_over_its_two_ends_eV": {"r²SCAN": [0.17, 0.07]}, "top_over_the_lowest_form_eV": {"r²SCAN": 0.46}}, {"hop": 2, "between_forms": ["E", "F"], "atoms_that_move_A": [["F", 2.55], ["Cu", 1.36], ["Cu", 1.29], ["Cu", 1.06], ["Cu", 1.02], ["Cu", 0.98], ["Cu", 0.85], ["Cu", 0.83]], "F_at_the_top": {"height_A": -0.41, "neighbours_A": {"Cu": [1.97, 1.97], "Ti": [2.09, 2.26], "N": [2.35, 2.35]}, "next_atom_beyond_those_A": 2.69, "Voronoi_volume_A3": 10.5, "Bader_charge_e": -0.79}, "top_over_its_two_ends_eV": {"r²SCAN": [0.76, 0.7]}, "top_over_the_lowest_form_eV": {"r²SCAN": 1.09}}, {"hop": 3, "between_forms": ["B", "E"], "atoms_that_move_A": [["F", 3.22], ["Cu", 1.47], ["Cu", 1.18], ["Cu", 1.15], ["Cu", 1.0], ["Cu", 0.86], ["Cu", 0.84], ["Cu", 0.8]], "F_at_the_top": {"height_A": -0.71, "neighbours_A": {"Cu": [2.05, 2.09, 2.2], "Ti": [2.31, 2.54], "N": [2.43, 2.59]}, "next_atom_beyond_those_A": 2.78, "Voronoi_volume_A3": 11.6, "Bader_charge_e": -0.81}, "top_over_its_two_ends_eV": {"r²SCAN": [1.08, 0.79]}, "top_over_the_lowest_form_eV": {"r²SCAN": 1.12}}, {"hop": 4, "between_forms": ["C", "D"], "atoms_that_move_A": [["F", 2.75], ["Cu", 1.35], ["Cu", 0.87]], "F_at_the_top": {"height_A": -0.4, "neighbours_A": {"Cu": [1.9, 2.25], "Ti": [2.14, 2.16], "N": [2.28, 2.41]}, "next_atom_beyond_those_A": 2.96, "Voronoi_volume_A3": 11.6, "Bader_charge_e": -0.79}, "top_over_its_two_ends_eV": {"r²SCAN": [0.88, 0.84]}, "top_over_the_lowest_form_eV": {"r²SCAN": 1.14}}], "lowest_route_along_[110]": {"hops_in_a_repeat": 5, "repeat_A": {"[110]": 5.06, "[-110]": 7.58}, "highest_hop": 4, "migration_barrier_eV": {"r²SCAN": 1.14, "PBEsol": 1.16, "RPBE": 1.01}}, "lowest_route_along_[-110]": {"hops_in_a_repeat": 5, "repeat_A": {"[110]": 5.06, "[-110]": 7.58}, "highest_hop": 4, "migration_barrier_eV": {"r²SCAN": 1.14, "PBEsol": 1.16, "RPBE": 1.01}}}], "result": {"in the perfect crystal": {"carried_in_r²SCAN_by": "F as an interstitial", "activation_energy_eV": {"r²SCAN": 1.11, "PBEsol": 1.21, "RPBE": 1.04}}, "along [110]": {"carried_in_r²SCAN_by": "F in place of Cu, with one Cu vacancy", "activation_energy_eV": {"r²SCAN": 0.99, "PBEsol": 0.99, "RPBE": 0.86}}, "along [-110]": {"carried_in_r²SCAN_by": "F in place of Cu, with one Cu vacancy", "activation_energy_eV": {"r²SCAN": 0.99, "PBEsol": 0.99, "RPBE": 0.86}}, "segregation_energy_eV_negative_if_bound": {"r²SCAN": -2.36, "PBEsol": -2.24, "RPBE": -2.04}, "easiest_top_over_the_lowest_state_in_the_perfect_crystal_eV": {"r²SCAN": -1.37, "PBEsol": -1.24, "RPBE": -1.18}, "easiest_direction_less_the_perfect_crystal_eV": {"r²SCAN": -0.12, "PBEsol": -0.22, "RPBE": -0.17}, "agreement": "The methods agree on the sign. In r²SCAN, PBEsol and RPBE the activation energy is lower along the interface. They span 0.10 eV, or 45% of the largest.", "with_the_segregation_energy_counted": {"about": "That difference plus the segregation energy is the change in the activation energy of the flux of F, while it's dilute and in equilibrium with the perfect crystal. A strongly bound one soon fills its sites, and then gains less.", "easiest_direction_less_the_perfect_crystal_eV": {"r²SCAN": -2.47, "PBEsol": -2.45, "RPBE": -2.22}, "agreement": "The methods agree on the sign. In r²SCAN, PBEsol and RPBE that flux has a lower activation energy along the interface. They span 0.25 eV, or 10% of the largest."}, "log10_rates": {"about": "The common logarithm of (kT/h) exp(−E/kT), per second, with that activation energy as E. The prefactor is assumed, and entropies and correlation are left out, so it may be off by a few powers of ten.", "at_100_C": {"easiest direction": {"r²SCAN": -0.5, "PBEsol": -0.5, "RPBE": 1.3, "spread": 1.8}, "perfect crystal": {"r²SCAN": -2.1, "PBEsol": -3.5, "RPBE": -1.2, "spread": 2.3}}, "at_400_C": {"easiest direction": {"r²SCAN": 5.7, "PBEsol": 5.7, "RPBE": 6.7, "spread": 1.0}, "perfect crystal": {"r²SCAN": 4.8, "PBEsol": 4.1, "RPBE": 5.4, "spread": 1.3}}}}, "structures": {"of": "F in place of Cu, with one Cu vacancy, at the interface, relaxed in r²SCAN", "cell_A": [[-7.5849, 5.0566, 0.0], [-5.0566, -7.5849, 0.0], [3.7924, -2.5283, 23.6599]], "interface_at_z_A": 11.83, "symbols": "Ti N Ti N Ti N Ti N Ti N Ti N Ti N Ti N Ti N Cu Cu Cu Cu Cu Cu Cu Cu Cu Cu Cu Cu Cu Ti N Ti N Ti N Ti N Ti N Ti N Ti N Ti N Ti N Ti N Ti N Ti N Ti N Ti N Ti N Ti N Ti N Ti N Ti N Ti N Ti N Ti N Ti N Ti N Ti N Ti N Ti N Cu Cu Cu Cu Cu Cu Cu Cu Cu Cu Cu Cu Cu Cu Cu Cu Cu Cu Cu Cu Cu Cu Cu Cu Cu Cu Cu Cu Cu Cu Cu Cu Cu Cu Cu Cu Cu Cu Cu Cu Cu Cu Cu Cu Cu Cu Cu Cu Cu Cu Cu Cu Cu Cu Cu Cu Cu Cu Cu Cu Cu Cu Cu Cu Cu Cu Cu Cu Cu Cu Cu Cu Cu Cu Cu Cu Cu Cu Cu Cu Cu Cu Cu Cu Cu Cu Cu Cu Cu Cu F", "lowest_form_A": [[10.54, 2.14, 19.23], [12.64, 2.53, 19.19], [7.21, -2.96, 19.23], [9.26, -2.53, 19.24], [8.89, -0.43, 19.23], [10.96, -0.0, 19.24], [13.02, 0.43, 19.23], [10.11, -6.74, 19.23], [9.68, -4.68, 19.23], [11.78, -4.2, 19.31], [11.34, -2.1, 19.23], [13.5, -1.66, 19.32], [8.01, 3.84, 19.24], [10.11, 4.21, 19.23], [4.63, -1.31, 19.24], [6.72, -0.87, 19.32], [6.32, 1.26, 19.27], [8.45, 1.66, 19.31], [6.32, 1.26, 21.86], [13.81, -1.35, 21.41], [8.88, -1.25, 21.75], [8.76, 1.35, 21.41], [8.83, 3.83, 21.75], [11.39, -6.36, 21.75], [11.34, -1.28, 21.75], [11.37, 1.24, 21.68], [6.3, -3.79, 21.67], [6.41, -1.18, 21.41], [13.93, 1.26, 21.67], [8.85, -3.77, 21.68], [11.46, -3.88, 21.41], [4.3, 0.84, 13.0], [6.32, 1.26, 12.98], [5.88, 3.38, 12.97], [8.02, 3.79, 13.0], [2.49, -1.7, 13.02], [4.62, -1.26, 13.0], [6.76, -0.85, 12.97], [8.85, -0.41, 12.92], [8.34, 1.68, 13.0], [10.55, 2.12, 12.97], [10.15, 4.22, 13.02], [7.15, -2.95, 12.92], [9.27, -2.53, 12.96], [11.38, -2.12, 12.92], [10.95, 0.0, 12.96], [13.08, 0.42, 12.92], [12.64, 2.53, 12.95], [9.68, -4.65, 12.97], [6.32, 1.26, 15.1], [8.42, 1.68, 15.04], [8.0, 3.79, 15.07], [10.12, 4.21, 15.04], [4.64, -1.26, 15.07], [6.75, -0.84, 15.04], [8.85, -0.42, 15.05], [10.95, -0.0, 15.01], [10.52, 2.1, 15.06], [12.64, 2.53, 15.01], [7.18, -2.95, 15.07], [9.28, -2.53, 15.01], [11.37, -2.11, 15.05], [5.89, 3.37, 15.04], [13.05, 0.42, 15.07], [2.52, -1.69, 15.04], [9.7, -4.63, 15.06], [4.22, 0.84, 15.04], [8.42, 1.68, 17.17], [10.53, 2.11, 17.18], [10.12, 4.22, 17.15], [7.17, -2.95, 17.18], [6.74, -0.84, 17.18], [8.85, -0.42, 17.18], [10.95, 0.0, 17.14], [13.06, 0.42, 17.18], [12.64, 2.52, 17.14], [9.69, -4.64, 17.18], [9.27, -2.53, 17.14], [11.38, -2.11, 17.18], [13.48, -1.69, 17.18], [8.0, 3.79, 17.19], [10.1, -6.75, 17.15], [4.64, -1.26, 17.19], [11.81, -4.21, 17.18], [6.32, 1.26, 17.23], [7.58, 2.55, 23.45], [15.14, -0.02, 23.45], [10.09, 0.03, 23.46], [10.1, 2.5, 23.41], [5.09, -2.51, 23.45], [12.64, -5.08, 23.45], [12.66, -0.01, 23.41], [12.64, 2.53, 23.44], [7.56, -2.52, 23.41], [7.61, 0.0, 23.45], [10.13, -5.03, 23.41], [10.13, -2.56, 23.46], [12.61, -2.53, 23.45], [5.07, 6.32, 1.58], [7.57, -3.8, 1.58], [7.59, 3.79, 1.58], [2.52, -1.27, 1.57], [2.54, 1.27, 1.59], [10.11, -1.26, 1.59], [10.12, 3.8, 1.57], [5.05, -1.26, 1.58], [5.06, 1.25, 1.58], [5.05, 3.8, 1.6], [7.59, -1.27, 1.6], [7.58, 1.27, 1.58], [10.1, 1.26, 1.59], [6.32, 5.05, 3.39], [1.27, 0.0, 3.38], [8.85, 2.54, 3.39], [8.85, 5.06, 3.38], [3.79, -0.01, 3.39], [3.8, 2.53, 3.39], [11.37, 2.52, 3.38], [6.32, -2.53, 3.39], [6.32, -0.0, 3.39], [6.32, 2.53, 3.39], [8.84, -2.54, 3.4], [8.84, -0.0, 3.39], [11.38, 0.01, 3.4], [2.53, -1.27, 5.19], [2.53, 1.25, 5.2], [10.11, 3.8, 5.19], [5.06, -1.27, 5.19], [5.06, 1.25, 5.19], [5.07, 3.79, 5.2], [7.58, -3.8, 5.2], [7.57, -1.27, 5.2], [7.58, 1.27, 5.19], [7.58, 3.79, 5.19], [10.11, -1.26, 5.18], [10.11, 1.27, 5.2], [12.65, 1.27, 5.2], [3.8, -0.04, 7.0], [3.8, 2.51, 6.97], [6.3, -2.54, 7.0], [6.32, 0.02, 7.01], [6.32, 2.51, 7.01], [6.34, 5.07, 7.0], [8.84, -2.54, 6.97], [8.84, 0.01, 6.97], [8.85, 2.56, 7.0], [8.85, 5.06, 7.02], [11.39, 0.0, 6.97], [11.35, 2.54, 7.01], [8.88, -5.07, 7.01], [4.99, 1.24, 8.84], [5.04, 3.76, 8.78], [7.6, -1.24, 8.78], [7.65, 1.29, 8.84], [7.55, 3.83, 8.77], [2.6, -1.25, 9.01], [10.11, -1.26, 8.72], [10.08, 1.28, 8.76], [10.04, 3.78, 9.01], [5.09, -1.3, 8.77], [12.68, 1.27, 8.74], [7.54, -3.8, 8.74], [10.14, -3.82, 8.76], [6.3, 2.51, 10.47], [13.79, -0.0, 10.63], [8.87, -0.1, 10.83], [10.2, 2.17, 11.0], [4.29, -1.35, 11.03], [3.77, 2.63, 10.83], [11.32, 0.01, 10.35], [6.44, -2.53, 10.63], [6.34, 0.02, 10.47], [10.02, -4.7, 11.0], [8.9, -2.54, 10.35], [8.35, 3.87, 11.03], [12.64, 2.53, 11.01]], "top_of_the_easiest_route_A": [[10.54, 2.14, 19.23], [12.64, 2.53, 19.19], [7.21, -2.96, 19.23], [9.26, -2.53, 19.24], [8.89, -0.43, 19.23], [10.96, -0.0, 19.24], [13.02, 0.43, 19.23], [10.11, -6.74, 19.23], [9.68, -4.68, 19.23], [11.78, -4.2, 19.31], [11.34, -2.1, 19.23], [13.5, -1.66, 19.32], [8.01, 3.84, 19.24], [10.11, 4.21, 19.23], [4.63, -1.31, 19.24], [6.72, -0.87, 19.32], [6.32, 1.26, 19.27], [8.45, 1.66, 19.31], [6.32, 1.26, 21.86], [13.81, -1.35, 21.41], [8.88, -1.25, 21.75], [8.76, 1.35, 21.41], [8.83, 3.83, 21.75], [11.39, -6.36, 21.75], [11.34, -1.28, 21.75], [11.37, 1.24, 21.68], [6.3, -3.79, 21.67], [6.41, -1.18, 21.41], [13.93, 1.26, 21.67], [8.85, -3.77, 21.68], [11.46, -3.88, 21.41], [4.2, 0.87, 12.99], [6.28, 1.32, 12.99], [5.79, 3.4, 13.03], [7.95, 3.84, 13.0], [2.56, -1.61, 12.98], [4.59, -1.22, 13.0], [6.68, -0.81, 12.98], [8.79, -0.36, 12.98], [8.39, 1.74, 13.02], [10.49, 2.14, 12.96], [10.07, 4.21, 12.97], [7.12, -2.9, 12.95], [9.3, -2.46, 12.96], [11.37, -2.1, 13.02], [10.87, 0.03, 12.99], [12.99, 0.44, 12.97], [12.57, 2.56, 12.99], [9.63, -4.6, 12.91], [6.29, 1.29, 15.09], [8.39, 1.72, 15.06], [7.97, 3.84, 15.06], [10.09, 4.24, 15.02], [4.62, -1.24, 15.08], [6.71, -0.82, 15.04], [8.8, -0.39, 15.08], [10.92, 0.03, 15.01], [10.5, 2.14, 15.08], [12.61, 2.56, 15.02], [7.14, -2.92, 15.04], [9.24, -2.5, 15.0], [11.35, -2.1, 15.1], [5.87, 3.4, 15.06], [13.03, 0.45, 15.05], [2.5, -1.65, 15.02], [9.66, -4.61, 15.04], [4.18, 0.86, 15.05], [8.41, 1.7, 17.18], [10.52, 2.12, 17.19], [10.1, 4.22, 17.15], [7.16, -2.94, 17.18], [6.72, -0.83, 17.18], [8.83, -0.41, 17.19], [10.94, 0.02, 17.15], [13.05, 0.44, 17.18], [12.63, 2.54, 17.15], [9.68, -4.62, 17.18], [9.27, -2.52, 17.14], [11.36, -2.1, 17.2], [13.46, -1.68, 17.18], [7.99, 3.8, 17.2], [10.1, -6.73, 17.15], [4.62, -1.25, 17.2], [11.79, -4.2, 17.18], [6.31, 1.28, 17.23], [7.61, 2.53, 23.44], [15.16, -0.04, 23.45], [10.12, 0.0, 23.45], [10.12, 2.48, 23.41], [5.11, -2.53, 23.44], [12.67, -5.11, 23.44], [12.69, -0.04, 23.4], [12.67, 2.5, 23.44], [7.59, -2.54, 23.41], [7.63, -0.02, 23.44], [10.15, -5.06, 23.41], [10.16, -2.59, 23.44], [12.64, -2.55, 23.44], [5.12, 6.28, 1.57], [7.62, -3.85, 1.58], [7.64, 3.74, 1.57], [2.58, -1.32, 1.57], [2.59, 1.22, 1.58], [10.16, -1.31, 1.57], [10.16, 3.75, 1.57], [5.1, -1.31, 1.58], [5.11, 1.2, 1.57], [5.1, 3.75, 1.58], [7.64, -1.32, 1.58], [7.63, 1.22, 1.58], [10.15, 1.21, 1.58], [6.4, 4.98, 3.36], [1.34, -0.07, 3.37], [8.93, 2.46, 3.38], [8.92, 4.99, 3.38], [3.86, -0.08, 3.38], [3.87, 2.46, 3.37], [11.45, 2.45, 3.38], [6.39, -2.6, 3.38], [6.4, -0.07, 3.39], [6.39, 2.45, 3.37], [8.92, -2.6, 3.37], [8.92, -0.08, 3.38], [11.45, -0.07, 3.37], [2.6, -1.36, 5.17], [2.63, 1.18, 5.17], [10.21, 3.69, 5.17], [5.15, -1.35, 5.19], [5.16, 1.19, 5.18], [5.16, 3.7, 5.18], [7.7, -3.9, 5.16], [7.7, -1.36, 5.18], [7.69, 1.18, 5.17], [7.66, 3.69, 5.16], [10.22, -1.36, 5.17], [10.21, 1.15, 5.18], [12.74, 1.16, 5.18], [3.85, -0.07, 6.94], [3.95, 2.45, 7.01], [6.48, -2.66, 6.93], [6.45, -0.08, 6.96], [6.45, 2.44, 7.01], [6.43, 4.95, 7.03], [9.01, -2.67, 6.98], [8.98, -0.15, 6.99], [8.98, 2.38, 6.96], [8.91, 4.92, 6.91], [11.52, -0.14, 7.0], [11.51, 2.4, 6.94], [8.97, -5.19, 7.01], [5.2, 1.18, 8.78], [5.4, 3.75, 9.09], [7.7, 1.07, 8.81], [7.82, 3.64, 8.72], [2.48, -1.53, 9.12], [10.33, -1.4, 8.78], [10.24, 1.07, 8.76], [10.35, 3.64, 8.69], [5.08, -1.4, 8.49], [12.7, 1.15, 8.76], [7.8, -3.93, 8.83], [10.26, -3.91, 8.78], [6.47, 1.7, 10.94], [13.14, 0.5, 11.01], [8.51, -0.0, 10.88], [9.08, 2.38, 10.42], [4.52, -2.57, 10.47], [3.94, -0.12, 10.43], [11.53, 2.37, 10.5], [7.09, -2.86, 10.96], [6.26, -0.62, 10.33], [9.13, -4.71, 10.86], [7.78, -1.48, 8.77], [11.64, -2.73, 10.63], [7.45, 4.02, 11.06], [10.13, -1.32, 11.0]]}, "notes_on_the_results": {"doubts": ["For F as an interstitial, at the interface: its lowest form also has Cu of the clean cell over 0.7 Å from any site, as when the guest pushes an atom aside or takes its place, or the other material flexes. Its routes don't pass that form, so its barriers assume equilibrium between the forms, and leaving it may take more."]}, "run_times": ["search for forms and paths on the learned potential PET-MAD, 23 runs (107 to 178 atoms): 2 to 1,103 s each on 8 vCPUs (AMD EPYC, Intel Xeon).", "search for forms and paths on the learned potential PET-MAD, 2 runs (176 to 178 atoms): 3,921 to 5,694 s each on 16 vCPUs (AMD EPYC).", "force constants on the learned potential PET-MAD, from which DFT's optimiser starts, 14 runs (176 to 178 atoms): 44 to 205 s each on 8 vCPUs (AMD EPYC, Intel Xeon).", "r²SCAN relaxations of forms, paths and saddles in the DFT code, 21 runs (176 to 178 atoms): 14 to 177 s each on one H100.", "r²SCAN single point, with a search for lower electronic states, in the DFT code, 27 runs (107 to 178 atoms): 37 to 132 s each on one H100.", "PBEsol stresses of the perfect crystal, for its lattice, in the DFT code (1 atoms): 4 s on 16 vCPUs (AMD EPYC).", "PBEsol single point, with a search for lower electronic states, in the DFT code, 14 runs (107 to 178 atoms): 23 to 65 s each on one H100.", "RPBE stresses of the perfect crystal, for its lattice, in the DFT code (1 atoms): 5 s on 16 vCPUs (AMD EPYC).", "RPBE single point, with a search for lower electronic states, in the DFT code, 14 runs (107 to 178 atoms): 25 to 57 s each on one H100.", "PBEsol single point, with a search for lower electronic states, in the DFT code, 2 runs (108 to 177 atoms): 281 to 1,007 s each on 16 vCPUs (AMD EPYC, Intel Xeon 6975P-C).", "RPBE single point, with a search for lower electronic states, in the DFT code, 2 runs (108 to 177 atoms): 298 to 1,505 s each on 16 vCPUs (AMD EPYC, AMD EPYC 9755).", "r²SCAN relaxations of forms, paths and saddles in the DFT code, 7 runs (107 to 109 atoms): 217 to 659 s each on 8 vCPUs (AMD EPYC 9755, Intel Xeon).", "r²SCAN single point, with a search for lower electronic states, in the DFT code (108 atoms): 474 s on 16 vCPUs (AMD EPYC)."]}